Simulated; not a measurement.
{"formula": "HfMnFe", "space_group": "Imma", "property": "optical response and colour of a metal", "method": {"name": "r²SCAN", "program": "dft", "known_error": "In our tests on 21 metals, its reflectance near 633 nm missed the measured one by 4 percentage points in the median, but by 19 to 28 in copper, TiN and AuAl₂, and in an earlier test by 38 in VN."}, "notes": ["The spectrum is that of independent particles, without local fields or spin–orbit coupling. The free electrons' damping isn't calculated, but taken as 0.1 eV. The transitions between bands are smeared by 0.1 eV, and their lifetimes, which would smooth peaks and dips, are left out.", "A reflectance is a flat surface's at normal incidence, and the colour is that of its mirror reflection in daylight. They and ε are means over polarisations. The film is free-standing and has that mean ε, and the sunlight is AM1.5G. The sphere is far smaller than the wavelength, and a value for a range is a mean over photon energy.", "These are the figures of the magnetic order that is given, and can change much with that order. The plasma energy and colour can be far off if the moments are false.", "The lowest plasmon is taken as the first energy at which ε₁ rises through zero with an ε₂ under 2, or under 5 if that zero is sharp. The strongest peak of energy loss can lie far higher. Over 8 eV ε₁ often grazes zero, so the plasmon can be many eV wide, and another zero could have counted. Its energy hasn't been tested against measurement.", "The remaining notes are on the crystal's structure and ground state.", "r²SCAN puts the magnetic metals Cr, Fe and Co too low in energy beside many of their compounds, so one that has been made can seem unstable, most of all where that element is among its competing phases.", "r²SCAN can give a metal moments that are too large, or that the real one lacks, and can choose the wrong order."], "structure": {"cell": {"a": 5.094, "b": 4.915, "c": 7.004}, "sites": [["Hf", "4e", 0, 0.25, 0.6263], ["Mn", "4c", 0.25, 0.25, 0.25], ["Fe", "4a", 0, 0, 0]], "relaxed_in": "r²SCAN", "starting_structure": "a calculated one from the Alexandria database"}, "values": {"unscreened_plasma_energy_of_free_electrons_eV": 3.73, "least_unscreened_plasma_energy_over_polarisations_eV": 3.58, "polarisation_of_plasmon_and_onset": "none, as they are those of the mean ε", "lowest_plasmon_eV": 19.02, "interband_onset_eV": null, "reflectance_percent": {"450 nm": 58, "550 nm": 60, "633 nm": 58, "650 nm": 57}, "permittivity_at_633_nm": {"ε1": 6.1, "ε2": 30}, "interband_ε2": {"0.5 eV": 54, "0.75 eV": 49, "1 eV": 30, "1.25 eV": 28, "1.5 eV": 26, "2 eV": 30, "3 eV": 15, "5 eV": 7.8}, "colour_CIELAB": {"L*": 82, "a*": -3, "b*": 2, "C*": 3}, "sunlight_absorbed_by_an_opaque_piece_percent": 41, "daylight_through_a_10_nm_film_percent": 14, "width_of_hyperbolic_range_eV": 0.0, "absorption_of_a_small_sphere_in_water_um2_per_um3": {"400 to 700 nm": 12, "700 to 1350 nm": 4.5}, "mean_interband_ε2_from_800_to_2500_nm": 37}, "ground_state": {"method": "r²SCAN", "program": "dft", "energy_above_hull_meV_per_atom": 59, "magnetic_order": "ferrimagnetic"}, "notes_on_the_results": {"notes": ["The free electrons' plasma energy is 3.73 eV (3.8 along a, 3.8 along b and 3.6 along c). The mean ε₁ first rises through zero at 1.03 eV, but with an ε₂ of 30 that is too damped to count as a plasmon. The lowest zero that is sharp, or has little loss, is the plasmon at 19.02 eV.", "The mean ε₂ of the transitions between bands is already over 1 at 0.3 eV, the lowest energy that is looked at, so no onset is given. A clear window, in which it stays under 1 just above the plasmon, is looked for only where the plasmon lies under 5 eV.", "The absorption of a small sphere of it in water has no strong, clear peak between 0.5 and 5 eV, but rises to 68 μm² per μm³ by 5 eV. The sphere's plasmon needs ε₁ near −3.5 and a small ε₂.", "From 2.14 eV to 2.28 eV, ε₁ is negative for one polarisation and positive for another, and that is the widest of several such stretches. But to count as hyperbolic it has to be larger in size than ε₂ in both, and no such range is 0.05 eV wide. Within that stretch it comes nearest at 2.21 eV, where ε is 2.2 + 29i along a, 0.43 + 31i along b and −2.2 + 30i along c."]}, "run_times": {"this_property": ["r²SCAN single point with independent-particle optics (6 atoms, 10×10×10 k-mesh, 120 bands, k·p interpolation between the k-points, spin-polarised): 3.5 min on 4 vCPUs (AMD EPYC)."]}}